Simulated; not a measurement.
{"formula": "Sc2PSe", "space_group": "R-3m", "property": "relaxed structure and formation energy", "method": {"name": "r²SCAN", "program": "dft", "known_error": "On compounds other than oxides and halides in our tests, it missed measured formation enthalpies by 0.06 eV per atom and volumes by 1.6% on average. Its competing phases and elements may have used one too. Put on one zero, their energies agreed within 0.13 meV per atom in nine of ten, but about one magnetic run in fifty ended in another state."}, "notes": ["A learned potential took the relaxation's first steps, and DFT finished it. No distortion of lower symmetry was looked for, except any that an order of spins or orbitals brings, so the crystal may be unstable against one.", "The hull is built from a list of measured and predicted phases of these elements, in the same method. Most of those were relaxed by a learned potential and then loosely by DFT, which in a few left the potential's cell as it was.", "In our tests the cohesive energies of 22 transition metals missed by 0.4 eV per atom on average, and a compound carries its elements' errors in proportion.", "The states at the Fermi level are averaged over about 0.1 eV.", "The formation energy is relative to hcp Sc (ferromagnetic in r²SCAN, unlike the real metal; the moments lower that metal by about 40 meV per Sc atom), black P (measured enthalpies usually start from red P or else from white P, which lies higher) and trigonal Se."], "caution": "Some of these results are doubtful; see the notes after them.", "values": {"formation_energy_eV_per_atom": -1.849, "energy_above_hull_meV_per_atom": 12, "cohesive_energy_eV_per_atom": 5.34, "band_gap_eV": 0.0, "states_at_fermi_level_per_eV_per_atom": 0.39, "unenhanced_sommerfeld_coefficient_mJ_per_K2_per_mol_of_atoms": 0.93, "density_g_per_cm3": 4.23, "volume_Å3_per_atom": 19.6, "magnetic_order": "none", "dimensions_of_bonding": 3, "is_polar": false, "nearest_neighbours_Å": {"Sc–P": 2.61, "Sc–Se": 2.79}, "neighbours": {"Sc": "3 P at 2.61 Å, 3 Se at 2.79 Å and 3 Sc at 3.59 Å [ScP₃Se₃ octahedron, angles 86 to 93°]", "P": "6 Sc at 2.61 Å", "Se": "6 Sc at 2.79 Å"}, "lowest_mixture_of_other_formulas": [{"formula": "Sc3PSe2", "space_group": "C2/m", "share_of_atoms": 0.5, "formation_energy_eV_per_atom": -1.855, "structure_is_from": "Alexandria"}, {"formula": "Sc3P2Se", "space_group": "P6_3/mmc", "share_of_atoms": 0.5, "formation_energy_eV_per_atom": -1.825, "structure_is_by_analogy": true}], "energy_above_that_mixture_meV_per_atom": -9}, "structure": {"cell": {"a": 3.789, "c": 18.916}, "sites": [["Sc", "6c", 0, 0, 0.258], ["P", "3a", 0, 0, 0], ["Se", "3b", 0, 0, 0.5]], "relaxed_in": "r²SCAN", "before_relaxation": {"source": "a calculated one from the Alexandria database", "space_group": "R-3m", "cell": {"a": 3.792, "c": 18.961}, "sites": [["Sc", "6c", 0, 0, 0.2582], ["P", "3a", 0, 0, 0], ["Se", "3b", 0, 0, 0.5]]}}, "notes_on_the_results": {"notes": ["Through its 3 P and 3 Se, Sc shares edges with 12 Sc, and corners with 6 Sc (Sc–P/Se–Sc 180°).", "The crystal lies 12 meV per atom above another structure of this formula, one built by analogy with a form of Sc₂AsSe, in space group P6_3/mmc. That structure has a formation energy of −1.861 eV per atom and 19.7 Å³ per atom, and is listed with 8 atoms in its primitive cell. On its own mesh of k-points, that structure's gap is zero in r²SCAN.", "The relaxed crystal is itself among the listed phases, one from Alexandria.", "No lower state came from starting with parallel spins."]}, "run_times": {"relaxation_and_ground_state": ["The learned potential PET-MAD, first guess at the structure, which DFT may not use (4 atoms): 12 s on 4 vCPUs (AMD EPYC).", "r²SCAN single point, 4 runs (4 atoms): from 3 s (108 k-points, spin-polarised) to 13 s (500 k-points, spin-polarised, light settings) on 4 vCPUs (Intel Xeon), summing to 35 s.", "r²SCAN relaxation, 2 runs (4 atoms): 12 s (500 k-points, 4 steps) and 39 s (2,916 k-points, 6 steps) on 4 vCPUs (Intel Xeon).", "r²SCAN single point with band energies (4 atoms, 784 k-points, bands at 300 k-points): 5 s on 16 vCPUs (AMD EPYC).", "Together these used 7.9 vCPU-minutes."]}}